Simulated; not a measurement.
{"formula": "LaGa3(BO3)4", "space_group": "R32", "property": "infrared spectrum", "method": {"name": "r²SCAN, from the harmonic vibrations at Γ and the Born charges", "program": "dft", "known_error": "In our tests of r²SCAN on 200 measured infrared and Raman lines of 41 crystals, half of the frequencies were within 1.6% and nine in ten within 7%, soft ones worst, but no intensity was compared with a measurement."}, "notes": ["By symmetry, the optical modes are 7A1, seen in Raman spectra alone; 12A2, seen in infrared spectra alone; and 19E, seen in both Raman and infrared spectra.", "Only a few kinds of bond are examined in naming a mode's motion, so it may also stretch others.", "The lines are at their harmonic, transverse frequencies. Stability away from Γ wasn't calculated. Intensities are areas, averaged over directions and for a mole of the formula as it's written. A relative one has the largest as 100, and is null where symmetry forbids the line. Brackets give the direction of the field that is absorbed. Only the main shares of the kinetic energy are given.", "The remaining notes are on the crystal's structure and ground state.", "The gap in r²SCAN is typically 20 to 30% too narrow, by our tests."], "caution": "Some of these results are doubtful; see the notes after them.", "values": {"infrared_active_lines": 31, "strongest_line_cm-1": 1204, "its_intensity_km_per_mol": 5423, "total_intensity_km_per_mol": 17886, "highest_polar_longitudinal_frequency_cm-1": 1446, "lines": [{"frequency_cm-1": 17, "symmetry": "A2 (∥ c)", "relative_intensity": 2, "raman_active": false, "kinetic_energy": "La 45%, O 37%, Ga 15%"}, {"frequency_cm-1": 88, "symmetry": "E (⊥ c)", "relative_intensity": 2, "raman_active": true, "kinetic_energy": "La 56%, O 21%, Ga 21%"}, {"frequency_cm-1": 159, "symmetry": "E (⊥ c)", "relative_intensity": 0, "raman_active": true, "kinetic_energy": "Ga 55%, O 36%"}, {"frequency_cm-1": 164, "symmetry": "A2 (∥ c)", "relative_intensity": 4, "raman_active": false, "kinetic_energy": "Ga 64%, O 32%"}, {"frequency_cm-1": 180, "symmetry": "A1", "relative_intensity": null, "raman_active": true, "kinetic_energy": "Ga 66%, O 26%"}, {"frequency_cm-1": 188, "symmetry": "A2 (∥ c)", "relative_intensity": 0, "raman_active": false, "kinetic_energy": "O 84%", "motion": "turns BO₃ groups"}, {"frequency_cm-1": 197, "symmetry": "E (⊥ c)", "relative_intensity": 0, "raman_active": true, "kinetic_energy": "O 63%, Ga 29%"}, {"frequency_cm-1": 212, "symmetry": "A2 (∥ c)", "relative_intensity": 1, "raman_active": false, "kinetic_energy": "O 55%, Ga 28%, La 16%"}, {"frequency_cm-1": 230, "symmetry": "E (⊥ c)", "relative_intensity": 0, "raman_active": true, "kinetic_energy": "Ga 55%, O 35%"}, {"frequency_cm-1": 254, "symmetry": "E (⊥ c)", "relative_intensity": 12, "raman_active": true, "kinetic_energy": "O 68%, Ga 27%"}, {"frequency_cm-1": 263, "symmetry": "A2 (∥ c)", "relative_intensity": 7, "raman_active": false, "kinetic_energy": "O 64%, Ga 27%"}, {"frequency_cm-1": 274, "symmetry": "E (⊥ c)", "relative_intensity": 10, "raman_active": true, "kinetic_energy": "O 72%, Ga 25%"}, {"frequency_cm-1": 287, "symmetry": "A1", "relative_intensity": null, "raman_active": true, "kinetic_energy": "O 75%, Ga 24%"}, {"frequency_cm-1": 319, "symmetry": "A2 (∥ c)", "relative_intensity": 6, "raman_active": false, "kinetic_energy": "O 74%", "motion": "shifts BO₃ groups"}, {"frequency_cm-1": 329, "symmetry": "E (⊥ c)", "relative_intensity": 23, "raman_active": true, "kinetic_energy": "O 78%"}, {"frequency_cm-1": 374, "symmetry": "E (⊥ c)", "relative_intensity": 0, "raman_active": true, "kinetic_energy": "O 85%"}, {"frequency_cm-1": 387, "symmetry": "A2 (∥ c)", "relative_intensity": 4, "raman_active": false, "kinetic_energy": "O 80%", "motion": "turns BO₃ groups"}, {"frequency_cm-1": 389, "symmetry": "E (⊥ c)", "relative_intensity": 22, "raman_active": true, "kinetic_energy": "O 80%", "motion": "stretches Ga–O"}, {"frequency_cm-1": 403, "symmetry": "E (⊥ c)", "relative_intensity": 0, "raman_active": true, "kinetic_energy": "O 69%, B 18%", "motion": "stretches Ga–O"}, {"frequency_cm-1": 418, "symmetry": "A2 (∥ c)", "relative_intensity": 0, "raman_active": false, "kinetic_energy": "O 72%, B 21%", "motion": "shifts BO₃ groups"}, {"frequency_cm-1": 459, "symmetry": "E (⊥ c)", "relative_intensity": 0, "raman_active": true, "kinetic_energy": "O 80%", "motion": "stretches Ga–O"}, {"frequency_cm-1": 485, "symmetry": "A1", "relative_intensity": null, "raman_active": true, "kinetic_energy": "O 78%", "motion": "stretches Ga–O"}, {"frequency_cm-1": 591, "symmetry": "E (⊥ c)", "relative_intensity": 0, "raman_active": true, "kinetic_energy": "O 91%", "motion": "bends BO₃ groups"}, {"frequency_cm-1": 639, "symmetry": "E (⊥ c)", "relative_intensity": 0, "raman_active": true, "kinetic_energy": "O 87%", "motion": "bends BO₃ groups"}, {"frequency_cm-1": 640, "symmetry": "A2 (∥ c)", "relative_intensity": 0, "raman_active": false, "kinetic_energy": "O 86%", "motion": "bends BO₃ groups"}, {"frequency_cm-1": 652, "symmetry": "A1", "relative_intensity": null, "raman_active": true, "kinetic_energy": "O 95%", "motion": "bends BO₃ groups"}, {"frequency_cm-1": 674, "symmetry": "E (⊥ c)", "relative_intensity": 3, "raman_active": true, "kinetic_energy": "O 80%, B 20%", "motion": "bends BO₃ groups"}, {"frequency_cm-1": 690, "symmetry": "A2 (∥ c)", "relative_intensity": 20, "raman_active": false, "kinetic_energy": "B 72%, O 28%", "motion": "bends BO₃ groups"}, {"frequency_cm-1": 743, "symmetry": "E (⊥ c)", "relative_intensity": 3, "raman_active": true, "kinetic_energy": "B 60%, O 39%", "motion": "bends BO₃ groups"}, {"frequency_cm-1": 761, "symmetry": "A2 (∥ c)", "relative_intensity": 4, "raman_active": false, "kinetic_energy": "B 71%, O 29%", "motion": "bends BO₃ groups"}, {"frequency_cm-1": 940, "symmetry": "A1", "relative_intensity": null, "raman_active": true, "kinetic_energy": "O 99%", "motion": "stretches B–O symmetrically"}, {"frequency_cm-1": 973, "symmetry": "E (⊥ c)", "relative_intensity": 4, "raman_active": true, "kinetic_energy": "O 97%", "motion": "stretches B–O symmetrically"}, {"frequency_cm-1": 1004, "symmetry": "A1", "relative_intensity": null, "raman_active": true, "kinetic_energy": "O 100%", "motion": "stretches B–O symmetrically"}, {"frequency_cm-1": 1204, "symmetry": "E (⊥ c)", "relative_intensity": 100, "raman_active": true, "kinetic_energy": "B 74%, O 26%", "motion": "stretches B–O antisymmetrically"}, {"frequency_cm-1": 1235, "symmetry": "E (⊥ c)", "relative_intensity": 22, "raman_active": true, "kinetic_energy": "B 69%, O 31%", "motion": "stretches B–O antisymmetrically"}, {"frequency_cm-1": 1243, "symmetry": "A1", "relative_intensity": null, "raman_active": true, "kinetic_energy": "B 72%, O 27%", "motion": "stretches B–O antisymmetrically"}, {"frequency_cm-1": 1323, "symmetry": "A2 (∥ c)", "relative_intensity": 1, "raman_active": false, "kinetic_energy": "B 73%, O 27%", "motion": "stretches B–O antisymmetrically"}, {"frequency_cm-1": 1345, "symmetry": "E (⊥ c)", "relative_intensity": 76, "raman_active": true, "kinetic_energy": "B 73%, O 27%", "motion": "stretches B–O antisymmetrically"}]}, "structure": {"cell": {"a": 9.532, "c": 7.557}, "sites": [["La", "3a", 0, 0, 0], ["Ga", "9d", 0.553, 0, 0], ["B", "3b", 0, 0, 0.5], ["B", "9e", 0.4433, 0, 0.5], ["O", "9e", 0.5891, 0, 0.5], ["O", "9e", 0.8544, 0, 0.5], ["O", "18f", 0.0289, 0.2179, 0.1903]], "relaxed_in": "r²SCAN", "starting_structure": "a calculated one from the Alexandria database"}, "ground_state": {"method": "r²SCAN", "program": "dft", "energy_above_hull_meV_per_atom": 12, "magnetic_order": "none"}, "notes_on_the_results": {"notes": ["The Born charges, as means over directions and each element's atoms, are 4.15 for La, 3.45 for Ga, 2.27 for B and −1.97 for O. A line's dipole needn't follow from the mean Born charges, since their principal values run from 0.83 to 3.12 for B and from −2.88 to −1.16 for O.", "The polar mode at 17 cm⁻¹ is so soft that a small error in the forces would move it far.", "The lowest vibration at Γ, at 17 cm⁻¹, is too near zero to tell whether the crystal would distort."]}, "run_times": {"this_property": ["r²SCAN DFPT Γ-point phonons, permittivity and Born charges with their ground state (20 atoms, 54 k-points, further k-points of its own for the field's response): 39 s on 16 vCPUs (AMD EPYC)."]}}